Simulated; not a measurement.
{"reaction": "Si(NMe2)3(Me-amd) → Si(NMe2)3 + Me-amd", "what": "Loss of Me-amd from (N,N'-dimethylacetamidinato)tris(dimethylamino)silane as a radical, in the gas", "ligands": {"NMe2": "dimethylamido", "Me-amd": "N,N'-dimethylacetamidinato"}, "about": "Each species is calculated as one uncharged molecule in vacuum, in its lowest form found, whatever its form in a real solid, liquid or vapour. Molecules are chosen to fill series, and some have never been made.", "series": ["Loss of Me-amd from M(NMe2)3(Me-amd) as a radical, in the gas", "Loss of X from Si(NMe2)3X as a radical, in the gas", "Loss of Me-amd from Si(Me-amd)Z3 as a radical, in the gas"], "method": {"program": "The DFT code, in Gaussian basis sets, with all electrons and scalar relativity (X2C).", "structures": "Shapes, conformers and spins were searched with the learned potential OrbMol-v2. The lowest few of each spin were then relaxed in PBE0-D3(BJ), which also gave the harmonic vibrations. That used x2c-TZVPPall on C and H, and the energies' basis on other atoms.", "energies": "Single points on those structures, each with a search for lower electronic states, in x2c-TZVPPall (quadruple zeta from K on) with added diffuse functions, and with no counterpoise correction. Open shells are unrestricted, and so is a singlet where that lowers it. Each species has the spin that is lowest in ωB97M-V, which is the main method. ωB97M(2) is a double hybrid.", "CCSD(T)": "On restricted Hartree–Fock orbitals, in x2c-TZVPPall, plus MP2's change on going to x2c-QZVPPall with added diffuse functions. Hf to Hg instead have cc-pwCVTZ-PP and cc-pwCVQZ-PP, with core potentials. The valence is correlated, with any shells just under it, and the rest is frozen. It isn't extrapolated to a complete basis. Where CCSD(T)'s reference wasn't Hartree–Fock's lowest determinant, both runs of MP2 kept that reference, by maximum overlap. ", "thermal_terms": "An ideal gas at 1 bar, of rigid rotors with PBE0-D3(BJ)'s unscaled harmonic vibrations. The entropy of modes under about 100 cm⁻¹ is damped by Grimme's formula. Only one conformer counts, so entropies and free energies of floppy molecules are rough. All the methods share these terms, and the spin–orbit shift.", "charges_and_bond_orders": "Intrinsic charges and spin populations come from the DFT code's own form of intrinsic atomic orbitals, and bond orders are Wiberg–Mayer indices in similar orbitals.", "spin_orbit_coupling": "Only degenerate radicals' first-order lowering is counted, from their PBE0 orbitals, or for a free atom from the DFT code's built-in PBE atom."}, "check_against_measurements": "This reaction counts as unchecked, as the check had too few cases like it. On 36 measured main-group bond enthalpies (nearly all to H, halogens or alkyls, and none of them to Ga or In), ωB97M-V is off by a mean of 10 kJ/mol (3.1%), and passes the marks that were set beforehand.", "check_of_the_search": "Of 139 random reactions that were searched again, with 2.5 times the effort and other random starts, 0 of 263 species and 2 of 32 saddles came out over 4 kJ/mol lower. The largest fall in a barrier was 41 kJ/mol (13%). The reaction enthalpies moved by a mean of 0.1 kJ/mol (0.04%). That leaves out 1 whose repeat hadn't ended.", "doubts": ["Some of these results are doubtful; see the notes after them."], "products_less_reactants": {"enthalpy_at_298_K_kJ_per_mol": {"ωB97M-V": 423.4, "PBE0-D3(BJ)": 390.0, "r²SCAN-D4": 372.9, "ωB97M(2)": 422.0, "CCSD(T)": 416.9}, "agreement": "The 5 values agree on its sign. They span 50 kJ/mol, or 12% of ωB97M-V's.", "its_parts_kJ_per_mol": {"ωB97M-V electronic energy": 439.8, "spin–orbit shift": 0.0, "PBE0-D3(BJ) zero-point energy": -20.4, "heating to 298 K": 3.9}, "PBE0-D3(BJ)_entropy_at_298_K_J_per_mol_K": 234, "ωB97M-V_Gibbs_energy_at_1_bar_kJ_per_mol": {"298 K": 354, "500 K": 307, "700 K": 260}, "D3(BJ)_dispersion's_part_of_PBE0's_value_kJ_per_mol": 35.6}, "the_broken_bond_in_PBE0-D3(BJ)": {"ligand": "Me-amd", "binds": "by 1 of its 2 possible donor atoms", "distances_Å": {"Si–N": [1.751, 3.955]}, "sum_of_those_bonds'_orders": 0.79, "relaxed_force_constant_N_per_m": 362, "ligand's_intrinsic_charge_e": -0.41, "ligand's_Bader_charge_e": -0.8, "electronic_energy_to_part_the_unrelaxed_fragments_kJ_per_mol": 428, "their_relaxation_afterwards_kJ_per_mol": {"the rest": -11, "the ligand": -11}}, "ceilings_on_the_rate": {"method": "A rough ceiling, as no path was searched: the equilibrium constant, times the rate at which the two products would rejoin if every collision of hard spheres 5 Å across did so, and at most kT/h. A barrier to rejoining, a change of spin or the need to line up makes the real rate lower, perhaps by powers of ten. It's the forward rate alone, in the high-pressure limit, so a small molecule at a reactor's pressure can be far slower, and a surface far faster. The rates aren't checked against measurements, and an error of 10 kJ/mol changes one 8-fold at 300 °C. The methods share their entropies, whose error can be tenfold too, and isn't in the spread.", "200 °C": {"log10_of_the_rate_per_s": {"ωB97M-V": -24.8, "PBE0-D3(BJ)": -21.1, "r²SCAN-D4": -19.3, "ωB97M(2)": -24.7, "CCSD(T)": -24.1}, "spread_across_methods_in_powers_of_ten": 5.6, "in_ωB97M-V": {"set_by": "the products' parting", "ΔH_kJ_per_mol": 423, "log10_of_the_prefactor_of_exp(−ΔH/RT)_per_s": 21.8}}, "300 °C": {"log10_of_the_rate_per_s": {"ωB97M-V": -16.7, "PBE0-D3(BJ)": -13.7, "r²SCAN-D4": -12.1, "ωB97M(2)": -16.6, "CCSD(T)": -16.1}, "spread_across_methods_in_powers_of_ten": 4.6, "in_ωB97M-V": {"set_by": "the products' parting", "ΔH_kJ_per_mol": 422, "log10_of_the_prefactor_of_exp(−ΔH/RT)_per_s": 21.7}}, "400 °C": {"log10_of_the_rate_per_s": {"ωB97M-V": -11.1, "PBE0-D3(BJ)": -8.5, "r²SCAN-D4": -7.1, "ωB97M(2)": -10.9, "CCSD(T)": -10.5}, "spread_across_methods_in_powers_of_ten": 3.9, "in_ωB97M-V": {"set_by": "the products' parting", "ΔH_kJ_per_mol": 421, "log10_of_the_prefactor_of_exp(−ΔH/RT)_per_s": 21.6}}}, "species": [{"species": "Si(NMe2)3(Me-amd)", "name": "(N,N'-dimethylacetamidinato)tris(dimethylamino)silane", "formula": "C10H27N5Si", "spin": "singlet", "starts_relaxed": {"by the learned potential": 44, "by DFT, until clearly higher": 2}, "in_PBE0-D3(BJ)": {"bonds_to_the_centre": [{"ligand": "NMe2", "count": 3, "distances_Å": {"Si–N": 1.717}, "bond_order": 0.8, "relaxed_force_constant_N_per_m": 418, "ligand's_intrinsic_charge_e": -0.37}, {"ligand": "Me-amd", "count": 1, "binds": "by 1 of its 2 possible donor atoms", "distances_Å": {"Si–N": [1.751, 3.955]}, "sum_of_those_bonds'_orders": 0.79, "relaxed_force_constant_N_per_m": 362, "ligand's_intrinsic_charge_e": -0.41}], "angles_degrees": {"N–Si–N": [105, 106, 109, 112, 115]}, "centre's_charge_e": {"intrinsic": 1.48, "Bader": 3.15}, "dipole_moment_D": 2.5, "highest_filled_level_eV": -6.08, "orbital_gap_eV": 5.76, "zero_point_energy_kJ_per_mol": 1004.6, "entropy_at_298_K_J_per_mol_K": 637, "strongest_harmonic_infrared_bands_[cm⁻¹,km/mol]": [[1025, 376], [1332, 223], [1700, 386], [2977, 312], [2982, 361]], "atoms_Å": "Si 0.000 0.000 0.000; C -2.713 -0.471 -0.434; N -1.381 -0.341 -0.963; C -1.280 -0.731 -2.344; H -3.421 0.158 -0.991; H -3.082 -1.505 -0.497; H -2.744 -0.167 0.612; H -1.495 -1.799 -2.492; H -0.281 -0.535 -2.732; H -1.991 -0.167 -2.962; C -0.145 -2.651 0.803; N 0.656 -1.475 0.581; C 1.978 -1.578 1.143; H -0.335 -2.830 1.872; H -1.106 -2.559 0.299; H 0.358 -3.543 0.409; H 2.541 -0.663 0.960; H 2.530 -2.415 0.696; H 1.955 -1.750 2.229; C 1.656 2.148 -0.724; N 1.290 0.760 -0.839; C 2.109 0.043 -1.783; H 1.136 2.619 0.108; H 1.432 2.717 -1.637; H 2.733 2.243 -0.537; H 1.859 -1.019 -1.780; H 1.989 0.422 -2.807; H 3.174 0.134 -1.527; C -0.251 0.668 2.670; N -0.548 1.042 1.296; C -1.271 2.216 1.171; C -1.591 2.718 -0.209; N -1.627 2.830 2.233; C -2.379 4.050 2.105; H -1.172 0.572 3.249; H 0.283 -0.279 2.679; H 0.352 1.435 3.161; H -1.240 3.746 -0.314; H -1.162 2.113 -1.001; H -2.675 2.738 -0.348; H -3.328 3.915 1.569; H -2.616 4.428 3.100; H -1.824 4.839 1.579"}}, {"species": "Si(NMe2)3", "name": "tris(dimethylamido)silicon", "formula": "C6H18N3Si", "spin": "doublet", "⟨S²⟩_in_ωB97M-V": 0.752, "starts_relaxed": {"by the learned potential": 32, "by DFT, until clearly higher": 1}, "in_PBE0-D3(BJ)": {"bonds_to_the_centre": [{"ligand": "NMe2", "count": 3, "distances_Å": {"Si–N": 1.728}, "bond_order": 0.89, "relaxed_force_constant_N_per_m": 370, "ligand's_intrinsic_charge_e": -0.33}], "angles_degrees": {"N–Si–N": [108, 110]}, "centre's_charge_e": {"intrinsic": 1.02, "Bader": 2.32}, "centre's_intrinsic_spin_population": 0.68, "dipole_moment_D": 0.96, "highest_filled_level_eV": -4.45, "orbital_gap_eV": 3.3, "zero_point_energy_kJ_per_mol": 650.1, "entropy_at_298_K_J_per_mol_K": 510, "strongest_harmonic_infrared_bands_[cm⁻¹,km/mol]": [[1016, 439], [1243, 182], [1325, 171], [2982, 630], [3016, 274]], "atoms_Å": "Si 0.000 0.000 0.000; C -2.294 -1.256 -1.024; N -1.234 -1.208 -0.052; C -1.082 -2.426 0.703; H -3.261 -1.434 -0.537; H -2.355 -0.309 -1.560; H -2.146 -2.060 -1.758; H -0.238 -2.343 1.391; H -0.901 -3.293 0.054; H -1.980 -2.638 1.297; C 0.064 0.941 -2.590; N -0.280 1.191 -1.214; C -0.769 2.521 -0.964; H -0.813 1.019 -3.247; H 0.477 -0.064 -2.700; H 0.816 1.653 -2.955; H -0.973 2.652 0.098; H -1.700 2.715 -1.516; H -0.042 3.284 -1.272; C 1.098 1.516 2.009; N -0.021 0.727 1.562; C -1.047 0.552 2.556; H 1.855 1.578 1.225; H 1.572 1.080 2.899; H 0.791 2.539 2.265; H -0.662 0.051 3.454; H -1.862 -0.047 2.151; H -1.459 1.520 2.874"}}, {"species": "Me-amd", "name": "the neutral radical of the N,N'-dimethylacetamidinato ligand", "formula": "C4H9N2", "smiles": "C[N]C(C)=NC", "spin": "doublet", "⟨S²⟩_in_ωB97M-V": 0.786}], "notes_on_the_results": {"doubts": ["The DFT code warned of Me-amd in CCSD(T) (reference not lowest), so that method's value is less sure."]}, "run_times": ["search over shapes, conformers and spins, with the learned potential OrbMol-v2, 3 runs (15 to 43 atoms): 58 to 703 s each on 4 vCPUs (AMD EPYC).", "PBE0-D3(BJ) relaxations and vibrations, in the DFT code, 2 runs (28 to 43 atoms): 95 to 422 s each on 16 vCPUs (AMD EPYC).", "single points in four functionals, with PBE0's charges and bond orders, in the DFT code, 2 runs (28 to 43 atoms): 55 to 359 s each on 16 vCPUs (AMD EPYC).", "PBE0-D3(BJ) relaxations and vibrations, in the DFT code (15 atoms): 69 s on 4 vCPUs (AMD EPYC).", "single points in four functionals, with PBE0's charges and bond orders, in the DFT code (15 atoms): 68 s on 4 vCPUs (AMD EPYC).", "CCSD(T) in a triple-zeta basis, and MP2 in a quadruple-zeta one, in the DFT code (43 atoms): 176 s on one H100.", "CCSD(T) in a triple-zeta basis, and MP2 in a quadruple-zeta one, in the DFT code (28 atoms): 60 s on one H200.", "CCSD(T) in a triple-zeta basis, and MP2 in a quadruple-zeta one, in the DFT code, 2 runs (15 atoms): 464 to 522 s each on 16 vCPUs (AMD EPYC).", "PBE0-D3(BJ) single points of the two unrelaxed fragments, in the DFT code (28 atoms): 13 s on 16 vCPUs (AMD EPYC)."]}